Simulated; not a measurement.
{"formula": "Sr5NbN5", "space_group": "Pbcm", "property": "lattice thermal conductivity", "of": {"temperature_K": 600}, "method": {"name": "the phonons' Boltzmann equation with three-phonon, four-phonon and isotope scattering, and wave-like tunnelling between branches, on forces from r²SCAN", "program": "The DFT code, phono3py 4.13 and FourPhonon 1.3, with our own scripts for the force constants", "known_error": "In our test of r²SCAN near 300 K on 7 crystals with such strongly damped phonons, it was typically a factor of 1.4 from the measured value, and mostly too low."}, "notes": ["The conductivity is a mean over directions, for the perfect lattice as it is at 0 K, whether or not that survives to this temperature.", "The force constants were fitted to the forces in 36 randomly displaced supercells, with Born charges found by perturbation theory with r²SCAN.", "The strongest bonds set the cubic forces' share, which says little of a loosely held atom.", "The carriers' medians are weighted by the heat that each mode carries, and that of the free path needn't be the product of the other two. These medians follow whichever modes still carry the heat, so more scattering can raise them.", "Branches are counted from the lowest at each wavevector.", "The phonons' mesh has 105 wavevectors, and a listed mode's share of the heat is that of all its equivalent wavevectors together. The modes nearest Γ also stand for the longer waves that the mesh misses, so their shares, and those of the lowest frequencies, depend on the mesh.", "Tunnelling between branches is in the conductivity, and is left out of the shares of the heat and of the medians.", "An element's sites are numbered in the order in which the structure lists them.", "Wavevectors q are in the reciprocal axes of the conventional cell.", "The remaining notes are on the crystal's structure and ground state.", "The gap in r²SCAN is typically 20 to 30% too narrow, by our tests."], "caution": "Some of these results are doubtful; see the notes after them.", "values": {"conductivity_W_per_m_K": 1.5, "conductivity_by_axis_W_per_m_K": {"a": 1.4, "b": 1.5, "c": 1.7}, "isotopically_pure_conductivity_W_per_m_K": 1.6, "conductivity_in_100_nm_grains_W_per_m_K": 1.4, "conductivity_by_axis_within_one_100_nm_grain_W_per_m_K": {"a": 1.3, "b": 1.3, "c": 1.5}, "frequency_below_which_heat_is_carried_in_100_nm_grains_cm-1": {"50%": 55, "90%": 172}, "percent_of_heat_by_the_lowest_three_branches_in_100_nm_grains": 43, "lattice_thermal_diffusivity_mm2_per_s": 0.75, "isochoric_heat_capacity_MJ_per_m3_K": 2.07, "heat_carriers": {"median_free_path_nm": 13, "median_speed_km_per_s": 2.6, "median_lifetime_ps": 4.6, "percent_of_heat_capacity_that_carries_half_the_heat": 0.63}, "frequency_below_which_heat_is_carried_cm-1": {"50%": 48, "90%": 148}, "percent_of_heat_by_frequency_cm-1": {"0 to 50": 52, "50 to 100": 29, "100 to 150": 9, "150 to 200": 3, "200 to 250": 1, "250 to 300": 0, "300 to 350": 1, "350 to 400": 1, "over 400": 4}, "percent_of_heat_by_branch": {"1": 15, "2": 24, "3": 8, "4": 17, "5": 5, "6": 3, "7 to 132": 29}, "modes_that_carry_the_most_heat": [{"branch": 4, "at": "q = (0, 1/3, 0)", "equivalent_wavevectors": 2, "frequency_cm-1": 34, "speed_km_per_s": 5.3, "lifetime_ps": 17, "percent_of_heat": 6.5}, {"branch": 2, "at": "q = (1/7, 1/3, 0)", "equivalent_wavevectors": 4, "frequency_cm-1": 30, "speed_km_per_s": 3.1, "lifetime_ps": 18, "percent_of_heat": 4.6}, {"branch": 2, "at": "q = (0, 1/3, 1/5)", "equivalent_wavevectors": 4, "frequency_cm-1": 32, "speed_km_per_s": 2.8, "lifetime_ps": 12, "percent_of_heat": 3.2}, {"branch": 4, "at": "q = (0, 0, 1/5)", "equivalent_wavevectors": 2, "frequency_cm-1": 48, "speed_km_per_s": 4.9, "lifetime_ps": 6.0, "percent_of_heat": 3.1}, {"branch": 2, "at": "q = (0, 0, 1/5)", "equivalent_wavevectors": 2, "frequency_cm-1": 27, "speed_km_per_s": 3.0, "lifetime_ps": 14, "percent_of_heat": 2.8}, {"branch": 3, "at": "q = (1/7, 0, 0)", "equivalent_wavevectors": 2, "frequency_cm-1": 38, "speed_km_per_s": 4.8, "lifetime_ps": 6.5, "percent_of_heat": 2.5}, {"branch": 2, "at": "q = (0, 1/3, 0)", "equivalent_wavevectors": 2, "frequency_cm-1": 18, "speed_km_per_s": 2.9, "lifetime_ps": 22, "percent_of_heat": 2.5}, {"branch": 1, "at": "q = (1/7, 1/3, 0)", "equivalent_wavevectors": 4, "frequency_cm-1": 27, "speed_km_per_s": 2.7, "lifetime_ps": 10, "percent_of_heat": 2.2}], "heat_capacity_weighted_anharmonic_linewidth_percent_of_frequency": 5.8, "cubic_forces_at_classical_thermal_displacements_percent_of_harmonic": 21, "four_phonon_percent_of_heat_carrying_phonons_scattering": 10, "tunnelling_percent_of_conductivity": 35}, "structure": {"cell": {"a": 6.456, "b": 17.898, "c": 7.289}, "sites": [["Sr", "4c", 0.0412, 0.25, 0], ["Sr", "4d", 0.1855, 0.0805, 0.25], ["Sr", "4d", 0.495, 0.735, 0.25], ["Sr", "8e", 0.2913, 0.5753, 0.0065], ["Nb", "4d", 0.2783, 0.4069, 0.25], ["N", "4d", -0.0034, 0.4482, 0.25], ["N", "4d", 0.1423, 0.6761, 0.25], ["N", "4d", 0.4746, 0.489, 0.25], ["N", "8e", 0.352, 0.1539, 0.5317]], "relaxed_in": "r²SCAN", "starting_structure": "a measured one from the Crystallography Open Database"}, "ground_state": {"method": "r²SCAN", "program": "dft", "energy_above_hull_meV_per_atom": 0, "magnetic_order": "none"}, "notes_on_the_results": {"notes": ["The conductivity would be 8% higher without four-phonon scattering, and unchanged in the relaxation-time approximation.", "Our own correction for the longest sound waves, which phono3py's mesh samples poorly, gives 11% of the conductivity.", "The grains' walls are taken to scatter every phonon. The conductivity in grains includes 0.54 W/(m K) of tunnelling, which was calculated again with the walls' scattering added to the modes' widths. The values by axis within one grain include tunnelling.", "Tunnelling isn't calculated again for the mean values without four-phonon scattering and with one isotope of each element, but is held at 0.54 W/(m K).", "By the fitted force constants, the lowest optical mode at Γ is 32 cm⁻¹, moving the atoms mostly along a, with 75% of its kinetic energy on Sr (35% on Sr4 and 15% on Sr3), 13% on Nb and 12% on N; and the lowest mode of the waves that double the cell, at q = (0, 1/2, 0), is 20 cm⁻¹, moving the atoms mostly along a, with 73% of its kinetic energy on Sr (31% on Sr4 and 15% on Sr3), 15% on Nb and 12% on N. Under 40 cm⁻¹ the fit can be off by tens of cm⁻¹, and can hide a weak instability. A mode can be low because its atoms are heavy, so these shares needn't show which atom is held most loosely.", "At 600 K its phonons are strongly damped. Heat then also shifts their frequencies, which is left out, and can change the value by a third or more.", "A separate calculation of its harmonic spectrum, by frozen waves, found no imaginary mode at its own wavevectors."]}, "run_times": {"this_property": ["Drawing of randomly displaced supercells: 3 s on 4 vCPUs (AMD EPYC).", "r²SCAN single point, 12 runs: from 50 s to 2.9 min (both of those: 220 atoms, 3 k-points) on 16 vCPUs, summing to 19 min.", "r²SCAN single point, 2 runs: 5 s (220 atoms, 3 k-points) and 5 s (132 atoms, 12 k-points) on one H100 GPU.", "r²SCAN single point, 26 runs: from 55 s (132 atoms, 3 k-points) to 15 min (220 atoms, 2 k-points) on 4 vCPUs, summing to 76 min.", "r²SCAN DFPT permittivity and Born charges with their ground state (44 atoms, 18 k-points, further k-points of its own for the field's response): 4.9 min on 4 vCPUs (AMD EPYC 9R45).", "phono3py and FourPhonon, phonon Boltzmann transport with three-phonon scattering and randomly sampled four-phonon processes, after a fit of force constants to given forces (44 atoms, 105 three-phonon q-points): 24 min on 16 vCPUs (AMD EPYC).", "Together these used 17 vCPU-hours and 10 s of an H100."]}}